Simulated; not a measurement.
{"formula": "BaPtSi", "space_group": "P2_13", "property": "surface energy and work function", "of": {"face": "(1 1 0)", "termination": "Ba, with BaPtSi at 1.07 Å beneath it as cut"}, "method": {"name": "r²SCAN on a slab", "program": "dft", "known_error": "In our r²SCAN tests, work functions were 0.2 eV too low on average and up to 0.7 (37 faces of 16 crystals), and five elements' mean surface energies within 21% of measurement; compounds' are untested."}, "notes": ["The surface stress is rough: in our test on one face of a metal, it went from 0.8 to 1.9 N/m with the mesh and the thickness.", "The cut breaks 12.7 Ba–Si (3.35 to 3.53 Å), 6.3 Ba–Pt (3.44 Å) and 3.2 Pt–Si (2.39 Å) bonds per nm², for the two new faces together.", "The slab is bare and stoichiometric. A learned potential (PET-OMat) chose its cut and starting positions, from which r²SCAN relaxed it. A reconstruction may have been missed, and no other thickness was tried.", "The values leave out spin–orbit coupling."], "values": {"surface_energy_J_per_m2": 0.91, "work_function_eV": 2.09, "tensile_surface_stress_averaged_over_directions_N_per_m": 0.3, "outer_atoms_move_out_from_slab_middle_A": {"Ba": -0.15}}, "structure": {"cell": {"a": 6.677}, "sites": [["Ba", "4a", 0.3634, 0.3634, 0.3634], ["Pt", "4a", 0.0944, 0.0944, 0.0944], ["Si", "4a", 0.6528, 0.6528, 0.6528]], "relaxed_in": "r²SCAN", "starting_structure": "a calculated one from the Materials Project", "slab": {"atoms": 36, "thickness_A": 14.2, "surface_cell": {"a": 6.68, "b": 9.44, "gamma": 90.0}}}, "ground_state": {"method": "r²SCAN", "program": "dft", "energy_above_hull_meV_per_atom": 0, "magnetic_order": "none"}, "run_times": {"this_property": ["The learned potential PET-OMat, first guess at the structure, which DFT may not use (12 atoms): 10 s on 4 vCPUs (AMD EPYC).", "The learned potential PET-OMat, screening and relaxations of candidate slabs, 3 runs (at most 112 atoms): from 58 s (1 face) to 3.8 min (8 faces) on 16 vCPUs (AMD EPYC), summing to 6.3 min.", "r²SCAN relaxation in a fixed cell, 5 runs (cell with vacuum): from 33 s (36 atoms, 16 k-points, 5 steps) to 3.7 min (72 atoms, 12 k-points, 6 steps) on 16 vCPUs (AMD EPYC), summing to 7.0 min.", "r²SCAN single point, 8 runs: from 29 s (12 atoms, 810 k-points) to 3.2 min (72 atoms, 24 k-points, cell with vacuum) on 16 vCPUs (AMD EPYC), summing to 9.4 min.", "r²SCAN single point (12 atoms, 612 k-points): 3.8 min on 4 vCPUs (AMD EPYC).", "Together these used 6.3 vCPU-hours.", "These runs were for 5 cuts of its faces together."]}}